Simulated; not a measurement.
{"formula": "Ca6MgRh2", "space_group": "Immm", "property": "plasma frequency and Fermi velocity", "method": {"name": "r²SCAN", "program": "The DFT code and BoltzTraP2 26.3.1", "known_error": "In our tests on 28 metals, its plasma frequencies missed the measured ones by 13% in the median and were mostly too high, most of all in the magnets Fe and FeSn, at 1.7 and 2.6 times the measured."}, "notes": ["BoltzTraP2 interpolated the bands from 637 irreducible k-points. The sums over the Fermi surface are at 300 K, without spin–orbit coupling. The plasma frequency is Drude's, unscreened. All electrons are taken to have one mean free path λ, which isn't calculated. Correlations that make electrons heavier are left out.", "These are the figures of the magnetic order that is given, and can change much with that order."], "structure": {"cell": {"a": 9.814, "b": 9.805, "c": 11.012}, "sites": [["Ca", "8l", 0, 0.2071, 0.243], ["Ca", "8m", 0.3274, 0, 0.3396], ["Ca", "8n", 0.2948, 0.1781, 0], ["Mg", "2a", 0, 0, 0], ["Mg", "2c", 0.5, 0.5, 0], ["Rh", "4g", 0, 0.284, 0], ["Rh", "4j", 0.5, 0, 0.1253]], "relaxed_in": "r²SCAN", "starting_structure": "a calculated one from the Alexandria database"}, "values": {"plasma_frequency_eV": 1.9, "rms_fermi_velocity_1e5_m_per_s": 2.75, "resistivity_times_mean_free_path_1e-16_ohm_m2": 40.5, "lowest_plasma_frequency_eV": 1.72, "highest_plasma_frequency_eV": 2.05, "resistivity_times_mean_free_path_along_best_axis_1e-16_ohm_m2": 34.5, "resistivity_times_mean_free_path_along_worst_axis_1e-16_ohm_m2": 47.2}, "ground_state": {"method": "r²SCAN", "program": "dft", "energy_above_hull_meV_per_atom": 26, "magnetic_order": "antiferromagnetic"}, "notes_on_the_results": {"notes": ["The plasma frequency is 2.05 eV along a, 1.92 along b and 1.72 along c, with a root mean square of 1.90. On their own k-mesh, these sums have 0.54 states per eV and atom at the Fermi level.", "The resistivity times λ is 34.5 × 10⁻¹⁶ Ω m² along a, 41.8 along b and 47.2 along c, with a harmonic mean of 40.5.", "The remaining notes are on the crystal's structure and ground state.", "Each spin is spread over several atoms or lies between them. The spin density's absolute value adds up to 1.03 μB per formula unit, and the moments within atomic spheres, without their signs, to 0.08. The state that counts as parallel spins has a net moment of 0.51 μB per formula unit, though part of that state's own spin density is opposed, so that its absolute value adds up to 0.80. DFT often gives a metal weak moments that the real one lacks, so this one's may not be real."]}, "run_times": {"this_property": ["r²SCAN single point with band energies, 15 runs (36 atoms, 96 k-points, spin-polarised): from 3.7 min (bands at 26 k-points) to 17 min (bands at 275 k-points) on 16 vCPUs (Intel Xeon), summing to 1.9 h.", "BoltzTraP2, band interpolation and Boltzmann transport, 5 runs (36 atoms, 32 bands): from 4 s (26 irreducible k-points) to 8 s (637 irreducible k-points) on 16 vCPUs (AMD EPYC), summing to 28 s.", "Together these used 30 vCPU-hours."]}}